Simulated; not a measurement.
{"formula": "SnSe2", "space_group": "P6_3mc", "property": "Seebeck coefficient against doping and temperature", "of": {"carriers": "electrons"}, "method": {"name": "Boltzmann equation at a constant relaxation time, on HSE06's bands with spin–orbit coupling, as our own script fitted them to its levels and r²SCAN's", "program": "The DFT code and BoltzTraP2 26.3.1", "known_error": "In our tests on 16 doped crystals with gaps under 1 eV in r²SCAN, it missed 66 measured coefficients by 20 μV/K in the median, and nine in ten by under 70. Our checks add no k-points between the lines that a note describes, so a value can occasionally be off by several times what they show, above all where many bands cross near an edge, as in a supercell."}, "notes": ["Each mass is that of one parabolic band with as many electrons and the same conductivity or Seebeck coefficient. Those are of the electrons alone, and count the undoped crystal's own among them.", "The values without an axis are for grains of all orientations side by side.", "While one sign of carrier conducts, the coefficient depends on how the relaxation time changes with energy, and not on its length. The second set of values has scattering in proportion to the density of states, which in doped crystals missed measurements by more, nearly always falling short, and sometimes had the wrong sign.", "The highest power factor is sought among the dopings of 10¹⁷ to 10²¹ per cm³ that give the coefficient the carriers' own sign, and leave the Fermi level within 0.5 eV of the gap.", "Doping only moves the Fermi level in the static crystal's bands, which is crude at 10²¹ per cm³. Phonon drag and polarons are left out, and whether the crystal can be so doped or so heated isn't calculated."], "caution": "Some of these results are doubtful; see the notes after them.", "values": {"net_doping_per_cm3": [1e+18, 1e+19, 1e+20, 1e+21], "seebeck_coefficient_microvolt_per_K": {"300 K": [-447, -254, -94, -26], "600 K": [-541, -344, -163, -55], "900 K": [-559, -401, -213, -82]}, "seebeck_coefficient_with_scattering_by_density_of_states_microvolt_per_K": {"300 K": [-400, -208, -61, 2], "600 K": [-488, -292, -115, -5], "900 K": [-526, -342, -155, -20]}, "seebeck_coefficient_by_axis_microvolt_per_K": {"a": {"300 K": [-449, -255, -96, -29], "600 K": [-544, -347, -166, -61], "900 K": [-570, -406, -219, -90]}, "c": {"300 K": [-443, -249, -90, -12], "600 K": [-532, -336, -153, -26], "900 K": [-526, -385, -195, -41]}}, "conductivity_over_relaxation_time_1e18_per_ohm_m_s": {"300 K": [0.091, 0.9, 8.5, 66], "600 K": [0.085, 0.85, 8.2, 64], "900 K": [0.091, 0.8, 7.8, 62]}, "conductivity_over_relaxation_time_by_axis_1e18_per_ohm_m_s": {"a": {"300 K": [0.099, 0.99, 9.5, 80], "600 K": [0.095, 0.95, 9.2, 79], "900 K": [0.1, 0.91, 8.9, 77]}, "c": {"300 K": [0.074, 0.73, 6.6, 38], "600 K": [0.066, 0.66, 6.2, 36], "900 K": [0.068, 0.59, 5.5, 33]}}, "undoped_seebeck_coefficient_microvolt_per_K": {"600 K": -568, "900 K": -428}, "undoped_seebeck_coefficient_with_scattering_by_density_of_states_microvolt_per_K": {"600 K": -867, "900 K": -597}, "undoped_seebeck_coefficient_by_axis_microvolt_per_K": {"a": {"600 K": -636, "900 K": -476}, "c": {"600 K": -400, "900 K": -299}}, "undoped_conductivity_over_relaxation_time_1e18_per_ohm_m_s": {"600 K": 0.00066, "900 K": 0.034}, "undoped_conductivity_over_relaxation_time_by_axis_1e18_per_ohm_m_s": {"a": {"600 K": 0.00071, "900 K": 0.037}, "c": {"600 K": 0.00057, "900 K": 0.028}}, "undoped_carriers_of_each_sign_per_cm3": {"600 K": 6200000000000000.0, "900 K": 3.5e+17}, "fermi_level_above_the_conduction_band_bottom_eV": {"300 K": [-0.07, 0.0, 0.1, 0.42], "600 K": [-0.2, -0.07, 0.08, 0.41], "900 K": [-0.34, -0.16, 0.04, 0.39]}, "conductivity_mass_in_electron_masses": {"300 K": [0.31, 0.31, 0.33, 0.43], "600 K": [0.33, 0.33, 0.34, 0.44], "900 K": [0.35, 0.35, 0.36, 0.45]}, "seebeck_mass_in_electron_masses": {"300 K": [0.7, 0.7, 0.72, 0.87], "600 K": [0.72, 0.72, 0.74, 0.92], "900 K": [0.75, 0.76, 0.77, 0.95]}, "highest_power_factor_over_relaxation_time_1e10_W_per_m_K2_s": {"300 K": 7.9, "600 K": 22, "900 K": 42}, "doping_at_that_power_factor_per_cm3": {"300 K": 5e+19, "600 K": 2e+20, "900 K": 4e+20}, "seebeck_coefficient_at_that_power_factor_microvolt_per_K": {"300 K": -130, "600 K": -132, "900 K": -120}, "gap_of_these_bands_eV": 1.03}, "structure": {"cell": {"a": 3.825, "c": 12.457}, "sites": [["Sn", "2b", "1/3", "2/3", 0], ["Se", "2a", 0, 0, 0.1267], ["Se", "2b", "1/3", "2/3", 0.3735]], "relaxed_in": "r²SCAN+rVV10", "starting_structure": "a calculated one from the Alexandria database"}, "ground_state": {"method": "r²SCAN+rVV10", "program": "dft", "energy_above_hull_meV_per_atom": 0, "magnetic_order": "none"}, "notes_on_the_results": {"notes": ["The bands are r²SCAN's, corrected by a fit to HSE06's own levels at 52 k-points. Near the edges the fit misses a point that is left out of it by about 9 meV, on average.", "The bands have a gap of 1.03 eV, against a gap of 0.70 eV in r²SCAN with spin–orbit coupling.", "The sums count the calculated bands' states within 1.2 eV of the band edges, with BoltzTraP2's limit on the Fermi function's argument (fd._FD_XMAX) set to 60. For the second set, our script finds the mean squared velocity at each energy in bins of 0.005 meV, on up to eight randomly shifted k-meshes.", "BoltzTraP2 interpolated the bands from 357 k-points that symmetry leaves distinct, and misses further points near the edges by about 2 meV. The crystal's lattice planes lie up to 12.5 Å apart, so each k-point near a band edge was put on a line of 12 across the zone, at right angles to those planes. As a check, the sums were repeated with lines of half as many, and with a Fourier series that is smoother from one line to the next, each time with other random shifts. That changes the given tables of Seebeck coefficients and conductivities by 2% or less, with a coefficient's size taken as at least 86 μV/K and at most 500.", "The undoped crystal's own electrons and holes change the coefficient by 10 μV/K or more up to 10¹⁸ per cm³ at 900 K, and the second set's often at heavier doping and lower temperature too. Those values hang on the gap, and on giving electrons and holes the same relaxation time.", "The undoped values hang on the gap, and the coefficient above all on the assumption that electrons and holes have the same relaxation time. At 600 K they hold only for a perfect crystal, since a real one's defects can outnumber so few carriers. At 300 K so few carriers cross the gap that they aren't given.", "The remaining notes are on the crystal's structure and ground state.", "At its size, the gap in r²SCAN+rVV10 is typically 20 to 40% too narrow, by our tests, and can be under half the real one."]}, "run_times": {"this_property": ["r²SCAN single point, 2 runs (6 atoms): 4 s (72 k-points) and 6 s (300 k-points) on 4 vCPUs (AMD EPYC).", "r²SCAN single point with band energies, 2 runs (6 atoms, 192 k-points): 10 s (bands at 91 k-points) and 10 s (bands at 15 k-points) on 4 vCPUs (AMD EPYC).", "r²SCAN+SOC single point with band energies, 4 runs (6 atoms, 192 k-points): from 12 s (bands at 28 k-points) to 19 s (bands at 92 k-points) on 16 vCPUs (AMD EPYC), summing to 55 s.", "r²SCAN+SOC single point with band energies, 2 runs (6 atoms, 192 k-points): 23 s (bands at 9 k-points) and 24 s (bands at 10 k-points) on 4 vCPUs (AMD EPYC).", "Gaussian-process model of a hybrid's correction to the bands, 4 runs: 1 to 2 s each on 4 vCPUs (AMD EPYC), summing to 7 s.", "HSE06+SOC single point with band energies, 3 runs (6 atoms, 50 k-points, light settings): from 1.9 min (bands at 12 k-points) to 2.5 min (bands at 18 k-points) on 16 vCPUs (AMD EPYC), summing to 6.7 min.", "r²SCAN+SOC single point with band energies, 2 runs (6 atoms, 192 k-points): 36 s (bands at 106 k-points) and 39 s (bands at 105 k-points) on 16 vCPUs (Intel Xeon).", "BoltzTraP2, band interpolation and Boltzmann transport, 3 runs (6 atoms, 22 bands): from 26 s to 29 s (both of those: 357 irreducible k-points) on 4 vCPUs (AMD EPYC), summing to 82 s.", "Together these used 2.6 vCPU-hours."]}}